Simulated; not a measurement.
{"formula": "Zr6AuIn", "space_group": "Pm-3", "property": "electron–phonon coupling and superconductivity", "method": {"name": "Harmonic phonons and their coupling to the electrons by linear response in r²SCAN, without spin–orbit coupling, and then the isotropic Eliashberg equations, with an assumed μ* of 0.13, the conventional value (arXiv:cond-mat/9604124), which we take at the phonons' root mean square energy", "program": "dft", "known_error": "In our tests on 39 superconductors it gave 0.3 to 5.5 times the measured transition temperature, and typically 1.3 times, on 20 its λ was typically 1.5 times the value inferred from experiment, and a few metals that hardly superconduct, or don't, got transitions of up to 12 K."}, "notes": ["The mesh of phonons stands for a supercell 11 Å wide. The electrons' smearing of 0.4 eV, with which the phonons were calculated, can hide a weak charge-density wave. For the sums over the Fermi surface, the phonons and their coupling were interpolated onto a much denser mesh.", "Spin–orbit coupling is left out, which may matter with Au.", "Our own script gets the gap at 0 K, which is Δ and not 2Δ, from the isotropic transition by Mitrović's fit, the coherence length from that gap, and the penetration depth from λ and the plasma energy, as means over directions for a crystal without defects."], "caution": "Some of these results are doubtful; see the notes after them.", "structure": {"cell": {"a": 5.565}, "sites": [["Zr", "6f", 0.2454, 0, 0.5], ["Au", "1a", 0, 0, 0], ["In", "1b", 0.5, 0.5, 0.5]], "relaxed_in": "r²SCAN", "starting_structure": "a calculated one from the Alexandria database"}, "values": {"electron_phonon_coupling_lambda": 0.44, "lambda_by_the_element_that_moves": {"Zr": 0.33, "Au": 0.06, "In": 0.05}, "three_lowest_branches_share_of_lambda_percent": 15, "most_strongly_coupled_share_of_the_zone_that_gives_half_of_lambda_percent": 44, "superconducting_temperature_K": 0.58, "superconducting_temperature_at_other_mu_star_K": {"0.10": 1.2, "0.16": 0.24}, "superconducting_temperature_anisotropic_K": 0.62, "superconducting_temperature_by_mcmillans_formula_K": 0.65, "superconducting_temperature_by_allen_and_dynes_formula_K": 0.66, "superconducting_gap_meV": 0.088, "london_penetration_depth_nm": 74, "coherence_length_nm": 510, "sommerfeld_coefficient_with_phonon_enhancement_mJ_per_K2_per_mol_of_formula_units": 24, "states_of_both_spins_at_fermi_level_per_eV_per_atom": 0.87, "plasma_energy_eV": 3.2, "root_mean_square_fermi_speed_1e6_m_per_s": 0.31, "coupling_weighted_logarithmic_mean_phonon_energy_meV": 15, "coupling_weighted_root_mean_square_phonon_energy_meV": 16, "lambda_times_mean_square_phonon_energy_meV2": 120, "phonon_energy_below_which_half_of_lambda_lies_meV": 15, "highest_phonon_energy_meV": 30}, "ground_state": {"method": "r²SCAN", "program": "dft", "energy_above_hull_meV_per_atom": 1, "magnetic_order": "none"}, "notes_on_the_results": {"notes": ["The anisotropic transition temperature is from equations that let the gap vary over the Fermi surface, and follow the density of states away from the Fermi level. At a quarter of that temperature, the middle 90% of the states at the Fermi level have gaps of 0.070 to 0.111 meV, a spread of 45% of their mean. With a transition under 1 K, that spread is unsure, and isn't among the values.", "With an eighth of the points on the mesh for the Fermi surface, λ comes out within 1%, and the transition within 0.1 K. The full mesh's density of states is within 3% of the converged one. The phonons' own mesh wasn't refined."]}, "run_times": {"this_property": ["r²SCAN single point, 2 runs (8 atoms): 7 s (54 k-points) and 13 s (500 k-points) on 4 vCPUs (Intel Xeon).", "r²SCAN relaxation (8 atoms, 250 k-points, 2 steps): 13 s on 4 vCPUs (Intel Xeon).", "r²SCAN DFPT electron–phonon coupling with its ground state, Boltzmann resistivity and Eliashberg equations (8 atoms, 6×6×6 k-mesh, 2×2×2 q-mesh, 16×16×16 fine k- and q-mesh): 15 min on 16 vCPUs (Intel Xeon).", "Together these used 3.9 vCPU-hours."]}}